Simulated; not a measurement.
{"formula": "HgCr2Se4", "space_group": "Fd-3m", "property": "sound speeds, the Debye temperature, and rough estimates of the thermal conductivity", "method": {"name": "Christoffel's equation for sound, starting from the crystal as relaxed in MS2", "program": "VASP 6.6.1", "run_in": "MS2", "by_quantity": ["Debye temperature, longitudinal speed of sound, transverse speed of sound: MS2, from the elastic constants"], "in_general": "The elastic constants, from strained cells in the ground state's own method, give the speeds and the Debye temperature. Cahill's model gives the conductivity of a glass, and Slack's formula a rough one for the crystal, with no scattering calculated and the anharmonicity guessed from Poisson's ratio. In our test on 51 measured crystals, with r²SCAN's elastic constants, Slack's was typically off by a factor of 2.6, either way. The ground state's own program gives the stresses. Our own scripts fit the elastic constants to them, and apply the published formulas.", "caveats": ["The ground state's runs didn't search the filling of the open d or f shell, so a state of lower energy, perhaps with a gap, may have been missed.", "In our tests on magnetic metals, MS2's runs in VASP on one structure settled in states up to 0.17 eV per atom apart."]}, "structure": {"origin_choice": 2, "cell": {"a": 10.781}, "sites": [["Hg", "8a", 0.125, 0.125, 0.125], ["Cr", "16d", 0.5, 0.5, 0.5], ["Se", "32e", 0.2654, 0.2654, 0.2654]], "relaxed_in": "MS2", "starting_structure": "a calculated one from the Materials Project"}, "values": {"longitudinal_sound_speed_of_a_polycrystal_in_km/s": 4.12, "shear_sound_speed_of_a_polycrystal_in_km/s": 2.06, "Debye_mean_of_the_sound_speeds_in_km/s": 2.29, "highest_sound_speed_in_any_direction_in_km/s": 4.33, "lowest_sound_speed_in_any_direction_in_km/s": 1.67, "acoustic_impedance_of_a_polycrystal_in_MRayl": 27.1, "Debye_temperature_from_the_elastic_constants_in_K": 242, "least_lattice_thermal_conductivity_at_300_K_by_Cahill's_model_in_W/(m_K)": 0.55, "lattice_thermal_conductivity_at_300_K_by_Slack's_formula_in_W/(m_K)": null}, "notes_on_the_results": {"notes": ["Sound, from the elastic constants by VASP's MS2: in a polycrystal 4.12 km/s lengthwise and 2.06 in shear, from a bulk modulus of 74.2 GPa, a shear modulus of 27.9 GPa and a density of 6.58 g/cm³. Its acoustic impedance is 27.1 MRayl.", "The three waves' speeds in km/s are 3.87, 2.37 and 2.37 along a. Over all directions they range from 1.67 to 4.33.", "Debye temperature: 242 K, from a mean speed of 2.29 km/s, which is over the single crystal's directions and weights the slowest waves most.", "Cahill's model gives 0.55 W/(m K) at 300 K for the conductivity that its lattice would have as a glass, which is roughly the least that it could have.", "In MS2 it is a metal, whose electrons carry and scatter heat, so Slack's estimate is left out."]}, "run_times": {"this_calculation": ["The learned potential PET-OMat, finite-difference Hessian to precondition DFT's relaxation, 3 runs (14 atoms): 9 s each on 4 vCPUs (Intel Xeon), summing to 27 s.", "VASP, MS2 relaxation in a fixed cell for the elastic constants, 3 runs (14 atoms, 8×8×8 k-mesh, spin-polarised): from 14 min (1 step) to 1.9 h (6 steps) on 32 vCPUs, summing to 4.0 h.", "Together these used 127 vCPU-hours."]}}